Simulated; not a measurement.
{"formula": "W3Ge", "space_group": "Pm-3n", "property": "relaxed structure and formation energy", "method": {"name": "r²SCAN", "program": "our DFT code", "known_error": "On alloys and other crystals with few anions or none in our tests, it missed measured formation enthalpies by 0.05 eV per atom and volumes by 1.5% on average. Its competing phases and elements may have used any of our builds. Put on one zero, their energies agreed within 0.13 meV per atom in nine of ten, but about one magnetic run in fifty ended in another state."}, "notes": ["A learned potential took the relaxation's first steps, and DFT finished it. No distortion of lower symmetry was looked for, except any that an order of spins or orbitals brings, so the crystal may be unstable against one.", "The values with spin–orbit coupling rest on a further run, with no atom moved. All the others leave it out. In our tests on six compounds, our DFT code and VASP differed by 0.01 eV per atom on average in the coupling's effect on the formation energy.", "The hull is built from a list of measured and predicted phases of these elements, in the same method. Most of those were relaxed by a learned potential and then loosely by DFT, which in a few left the potential's cell as it was.", "In our tests the cohesive energies of 22 transition metals missed by 0.4 eV per atom on average, and a compound carries its elements' errors in proportion.", "The states at the Fermi level are averaged over about 0.1 eV.", "The formation energy is relative to bcc W and diamond Ge.", "Our list of phases has no other structure of this formula, so none was compared."], "values": {"formation_energy_eV_per_atom": 0.176, "energy_above_hull_meV_per_atom": 176, "cohesive_energy_eV_per_atom": 6.77, "band_gap_eV": 0.0, "states_at_fermi_level_per_eV_per_atom": 0.41, "unenhanced_sommerfeld_coefficient_mJ_per_K2_per_mol_of_atoms": 0.96, "density_g_per_cm3": 16.96, "volume_Å3_per_atom": 15.28, "magnetic_order": "none", "formation_energy_with_spin_orbit_eV_per_atom": 0.203, "band_gap_with_spin_orbit_eV": 0.0, "states_at_fermi_level_with_spin_orbit_per_eV_per_atom": 0.41, "dimensions_of_bonding": 3, "is_polar": false, "nearest_neighbours_Å": {"W–W": 2.48, "W–Ge": 2.77}, "neighbours": {"W": "10 W (2 at 2.48 and 8 at 3.04 Å) and 4 Ge at 2.77 Å", "Ge": "12 W at 2.77 Å [icosahedron]"}, "lowest_mixture_of_other_formulas": [{"formula": "W", "share_of_atoms": 0.75}, {"formula": "Ge", "share_of_atoms": 0.25}], "energy_above_that_mixture_meV_per_atom": 176}, "structure": {"cell": {"a": 4.963}, "sites": [["W", "6c", 0.25, 0, 0.5], ["Ge", "2a", 0, 0, 0]], "relaxed_in": "r²SCAN", "before_relaxation": {"source": "a calculated one from the Alexandria database", "space_group": "Pm-3n", "cell": {"a": 5.001}, "sites": [["W", "6c", 0.25, 0, 0.5], ["Ge", "2a", 0, 0, 0]]}}, "notes_on_the_results": {"notes": ["The relaxed crystal is itself among the listed phases, one built by analogy with a form of Mo₃Ge.", "No lower state came from starting with parallel spins."]}, "run_times": {"relaxation_and_ground_state": ["The learned potential PET-MAD, first guess at the structure, which DFT may not use (8 atoms): 10 s on 4 vCPUs (Intel Xeon).", "Our DFT code, r²SCAN single point, 5 runs (8 atoms): from 5 s (256 k-points, light settings) to 9 s (686 k-points) on 4 vCPUs (AMD EPYC), summing to 36 s.", "Our DFT code, r²SCAN relaxation (8 atoms, 500 k-points, 4 steps): 11 s on 4 vCPUs (AMD EPYC).", "Our DFT code, r²SCAN single point with band energies (8 atoms, 500 k-points, bands at 100 k-points): 11 s on 4 vCPUs (AMD EPYC).", "Our DFT code, r²SCAN single point with density of states (8 atoms, 128 k-points, 1,024-point k-mesh for the density of states): 9 s on 4 vCPUs (AMD EPYC).", "Our DFT code, r²SCAN+SOC single point with density of states (8 atoms, 128 k-points, 1,024-point k-mesh for the density of states): 10 s on 16 vCPUs (AMD EPYC).", "Together these used 7.8 vCPU-minutes."]}}